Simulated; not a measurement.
{"formula": "CsPuNbO6", "space_group": "Imma", "property": "magnetic ordering temperature, exchange couplings and magnons", "method": {"name": "r²SCAN+U (U = 1 eV on Pu) fit to collinear orders' energies, with a classical Monte Carlo", "program": "The DFT code and UppASD 6.0.2", "known_error": "Our tests had too few crystals with such spins to give its error."}, "notes": ["The couplings are from the energies of collinear orders, with the relaxed crystal held. 14 runs were made, in cells of up to 36 atoms. The k-meshes have 18 to 27 points.", "The Curie–Weiss temperature is much rougher than an ordering temperature, and can have the wrong sign where couplings compete.", "With the same couplings, quantum spins S would have mean-field and Curie–Weiss temperatures (S + 1)/S times as large as these classical ones.", "With a U the couplings and magnons may still be too strong. Classical spins order too low, which can hide that in the temperature.", "The remaining notes are on the crystal's structure and ground state.", "With spin–orbit coupling a gap in r²SCAN+U is usually too narrow, so it needn't be nearer the real one than the gap without.", "r²SCAN+U can choose the wrong magnetic order, or give one to a crystal that really has none."], "caution": "The crystal's structure or ground state is in some doubt; see the notes after the results.", "structure": {"cell": {"a": 7.42, "b": 7.749, "c": 10.738}, "sites": [["Cs", "4e", 0, 0.25, 0.6198], ["Pu", "4a", 0, 0, 0], ["Nb", "4c", 0.25, 0.25, 0.25], ["O", "4e", 0, 0.25, 0.3066], ["O", "4e", 0, 0.25, 0.9251], ["O", "16j", 0.1931, 0.0656, 0.1264]], "relaxed_in": "r²SCAN+U (U = 1 eV on Pu)", "starting_structure": "a calculated one from the Alexandria database"}, "values": {"neel_temperature_K": null}, "ground_state": {"method": "r²SCAN+U", "program": "dft", "energy_above_hull_meV_per_atom": 82, "magnetic_order": "antiferromagnetic"}, "notes_on_the_results": {"notes": ["Because of the f moments of Pu, none of the figures below is given as a value.", "They are fitted to E = −Σ J e·e over pairs of unit vectors, so a positive J favours parallel spins. There are 6 couplings, out to 7.7 Å, which take in those of longer bonds. Of the couplings, 1 is too small to tell from none, and taken as none. The fit misses the energies by 0.03 meV per spin, where those energies span 3.2 meV per spin. The spins are Pu 2.0 μB, by the orders' net moments. Spin–orbit coupling is left out, and the functional describes the f moments of Pu badly, so what follows may be far from the truth.", "The chief couplings in meV, each with the first atom's number of such neighbours and how their spins lie: Pu–Pu −0.14 (2 at 3.87 Å, opposed), +0.24 (4 at 6.53 Å, parallel), −0.62 (4 at 7.59 Å, opposed), +0.07 (4 at 7.59 Å, opposed), +0.24 (2 at 7.75 Å, parallel).", "All of one atom's couplings add up to: Pu +3.92 meV. In such a sum each counts as positive where it favours this order. In the model, parallel spins lie 2.5 meV per spin above this order, with the structure held.", "In the model this order is stable against every small turn, so no spiral, canting or other order lies lower.", "In a classical Monte Carlo (UppASD) it orders at 12 K, against 15 K in mean field. The Curie–Weiss temperature is −3.9 K for these classical spins.", "Magnons, by UppASD's linear spin-wave theory without anisotropy: their band is 5.4 meV wide, and long waves travel at 2.3 km/s in the fastest direction and 1.6 in the slowest.", "The remaining notes are on the crystal's structure and ground state.", "The ground state's moments on plutonium are the spins alone, without the orbital moments that spin–orbit coupling brings. The real moments on plutonium, and their order, may be quite different, or they may vanish.", "The ground state's band edges weren't searched for again with spin–orbit coupling, so its gap with that may be too wide."]}, "run_times": {"this_property": ["r²SCAN+U single point, 12 runs (36 atoms, spin-polarised): from 23 s to 1.8 min (both of those: 18 k-points) on 16 vCPUs, summing to 9.6 min.", "r²SCAN+U single point, 2 runs (18 atoms, 3×3×3 k-mesh, spin-polarised): 31 to 45 s each on 4 vCPUs (Intel Xeon).", "UppASD, classical Heisenberg Monte Carlo temperature scan with the model's ground state and spin waves (4 spins and 32 couplings per cell, supercells of some thousands of spins): 32 s on 16 vCPUs (AMD EPYC).", "Together these used 2.8 vCPU-hours."]}}